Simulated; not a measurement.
{"formula": "MgVBO4", "space_group": "Cmcm", "property": "Bader charges", "method": {"name": "r²SCAN+U (U = 1 eV on V), with Bader's analysis of the density", "program": "our DFT code", "known_error": "In our tests on over 100 crystals, our DFT code's and VASP's mean charges of an element differed by 0.01 e in the median, and by about 0.3 e at most, in perchlorates, where our DFT code's match a calculation with all the electrons."}, "notes": ["A Bader charge is not an oxidation state: in a salt it's usually smaller, and in an alloy it also counts how the atoms share the space.", "Our own script averages the atoms' charges, and gives any maximum of the density on a bond between two like atoms of a non-metal or metalloid to those atoms.", "The remaining notes are on the crystal's structure and ground state.", "In our tests on oxides, the gap in r²SCAN with a U missed measured ones by 0.5 eV on average, and was about as often too wide as too narrow.", "r²SCAN+U can choose the wrong magnetic order, or give one to a crystal that really has none."], "structure": {"cell": {"a": 5.234, "b": 7.91, "c": 6.052}, "sites": [["Mg", "4c", 0, 0.3304, 0.25], ["V", "4a", 0, 0, 0], ["B", "4c", 0, 0.6569, 0.25], ["O", "8f", 0, 0.2415, 0.5534], ["O", "8g", 0.2323, 0.5379, 0.25]], "relaxed_in": "r²SCAN+U (U = 1 eV on V)", "starting_structure": "a calculated one from the Alexandria database"}, "values": {"mean_charges_e": {"Mg": 1.76, "V": 1.95, "B": 2.42, "O": -1.53}, "mean_basin_volumes_Å3": {"Mg": 4.9, "V": 7.9, "B": 1.2, "O": 12.2}}, "ground_state": {"method": "r²SCAN+U", "program": "our DFT code", "energy_above_hull_meV_per_atom": 94, "magnetic_order": "antiferromagnetic"}, "run_times": {"this_property": ["Our DFT code, r²SCAN+U single point with Bader charges (28 atoms, 144 k-points, spin-polarised): 34 s on 16 vCPUs (AMD EPYC)."]}}